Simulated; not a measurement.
{"formula": "CaSn(PO4)2", "space_group": "P-3", "property": "Bader charges", "method": {"name": "r²SCAN, with Bader's analysis of the density", "program": "our DFT code", "known_error": "In our tests on over 100 crystals, our DFT code's and VASP's mean charges of an element differed by 0.01 e in the median, and by about 0.3 e at most, in perchlorates, where our DFT code's match a calculation with all the electrons."}, "notes": ["A Bader charge is not an oxidation state: in a salt it's usually smaller, and in an alloy it also counts how the atoms share the space.", "Our own script averages the atoms' charges, and gives any maximum of the density on a bond between two like atoms of a non-metal or metalloid to those atoms.", "The values leave out spin–orbit coupling.", "The remaining notes are on the crystal's structure and ground state.", "The gap in r²SCAN is typically 20 to 30% too narrow, by our tests."], "caution": "The crystal's structure or ground state is in some doubt; see the notes after the results.", "structure": {"cell": {"a": 4.864, "c": 7.129}, "sites": [["Ca", "1a", 0, 0, 0], ["Sn", "1b", 0, 0, 0.5], ["P", "2d", "1/3", "2/3", 0.2448], ["O", "2d", "1/3", "2/3", 0.0342], ["O", "6g", 0.0607, 0.3452, 0.3171]], "relaxed_in": "r²SCAN", "starting_structure": "a calculated one from the Alexandria database"}, "values": {"mean_charges_e": {"Ca": 1.72, "Sn": 2.74, "P": 3.89, "O": -1.53}, "mean_basin_volumes_Å3": {"Ca": 13.2, "Sn": 9.4, "P": 2.7, "O": 14.7}}, "ground_state": {"method": "r²SCAN", "program": "our DFT code", "energy_above_hull_meV_per_atom": 64, "magnetic_order": "none"}, "notes_on_the_results": {"notes": ["The remaining notes are on the crystal's structure and ground state.", "Another structure of this formula, one built by analogy with a form of SrSnP₂O₈, in space group C2/c, lies 63 meV per atom below the crystal."]}, "run_times": {"this_property": ["Our DFT code, r²SCAN single point with Bader charges (12 atoms, 288 k-points): 24 s on 4 vCPUs (Intel Xeon)."]}}